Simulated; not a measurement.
{"formula": "FeGa3", "space_group": "P4_2/mnm", "property": "sound speeds, the Debye temperature, and rough estimates of the thermal conductivity", "method": {"name": "Christoffel's equation for sound, starting from the crystal as relaxed in r²SCAN", "program": "dft", "run_in": "r²SCAN", "by_quantity": ["Debye temperature, longitudinal speed of sound, transverse speed of sound: r²SCAN, from the elastic constants"], "in_general": "The elastic constants, from strained cells in the ground state's own method, give the speeds and the Debye temperature. Cahill's model gives the conductivity of a glass, and Slack's formula a rough one for the crystal, with no scattering calculated and the anharmonicity guessed from Poisson's ratio. In our test on 51 measured crystals, with r²SCAN's elastic constants, Slack's was typically off by a factor of 2.6, either way. The ground state's own program gives the stresses. Our own scripts fit the elastic constants to them, and apply the published formulas."}, "values": {"longitudinal_sound_speed_of_a_polycrystal_in_km/s": 5.55, "shear_sound_speed_of_a_polycrystal_in_km/s": 3.26, "Debye_mean_of_the_sound_speeds_in_km/s": 3.59, "highest_sound_speed_in_any_direction_in_km/s": 5.82, "lowest_sound_speed_in_any_direction_in_km/s": 2.72, "acoustic_impedance_of_a_polycrystal_in_MRayl": 39.3, "Debye_temperature_from_the_elastic_constants_in_K": 429, "least_lattice_thermal_conductivity_at_300_K_by_Cahill's_model_in_W/(m_K)": 0.95, "lattice_thermal_conductivity_at_300_K_by_Slack's_formula_in_W/(m_K)": 10.7}, "structure": {"cell": {"a": 6.185, "c": 6.495}, "sites": [["Fe", "4f", 0.157, 0.157, 0], ["Ga", "4c", 0, 0.5, 0], ["Ga", "8j", 0.3447, 0.3447, 0.2637]], "relaxed_in": "r²SCAN", "starting_structure": "a measured one from the Crystallography Open Database"}, "notes_on_the_results": {"notes": ["Sound, from the elastic constants by the DFT code's r²SCAN: in a polycrystal 5.55 km/s lengthwise and 3.26 in shear, from a bulk modulus of 118 GPa, a shear modulus of 75.3 GPa and a density of 7.08 g/cm³. Its acoustic impedance is 39.3 MRayl.", "The three waves' speeds in km/s are 5.55, 3.56 and 3.54 along a; 4.77, 3.56 and 3.56 along c. Over all directions they range from 2.72 to 5.82.", "Debye temperature: 429 K, from a mean speed of 3.59 km/s, which is over the single crystal's directions and weights the slowest waves most.", "Cahill's model gives 0.95 W/(m K) at 300 K for the conductivity that its lattice would have as a glass, which is roughly the least that it could have.", "Slack's formula gives 11 W/(m K) at 300 K, for 16 atoms in the primitive cell and a Grüneisen parameter of 1.44, which is only guessed from Poisson's ratio, 0.24. No scattering of phonons was calculated."]}, "run_times": {"this_calculation": ["r²SCAN relaxation in a fixed cell for the elastic constants, 4 runs (16 atoms, 200 k-points, 4 steps): 29 to 39 s each on 16 vCPUs (AMD EPYC), summing to 2.2 min."]}}